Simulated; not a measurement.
{"fragment": "cyclo[C(CHCH2)CHCHCHCH]", "formula": "C7H7", "face": "Ni(111)", "about": "Part of a network of reactions for the thermal atomic layer deposition of Ni on itself. The slab was cut from the crystal at rev-vdW-DF2's lattice (a = 3.497 Å), and is 6.1 Å thick, with its lowest 50% of atoms held. It's a magnet in rev-vdW-DF2, with up to 0.7 μB on an atom, and the learned potentials that proposed its structures take no spin. In rev-vdW-DF2's tests of this slab with Cl, CO and an adatom, a finer k-mesh than the energies' moved an energy of adsorption by up to 0.01 eV (0.8%), a wider cell (where the site was the same) by 0.007 eV (0.4%), and more held layers by 0.01 eV (0.6%), where the percentages are of those energies' mean size. r²SCAN+rVV10 makes the clean slab a stronger magnet than rev-vdW-DF2 does (0.81 μB an atom against 0.65), and can stand apart on it: counted from CH₄ and H₂, it puts a C atom 0.48 eV higher, against at most 0.13 on the pure metals without spin.", "method": "Plane-wave PAW DFT. rev-vdW-DF2 made the structures and vibrations, from starts that learned potentials proposed, and r²SCAN+rVV10, optB88-vdW and RPBE are single points on those structures. optB88-vdW is close kin to rev-vdW-DF2, so their agreement shows little, and RPBE has no dispersion, so it binds large fragments too weakly. A star marks what is adsorbed. Each fragment is alone in its cell on a clean face, where a film that grows is crowded and rough. Energies are electronic, with no zero-point energy unless they say so. The slab is Ni64, with its lowest 32 atoms held, in a cell of 0.85 nm² by 22.5 Å, with a dipole correction. Its k-mesh is 2×2 shifted for structures and 3×3 shifted for energies, which are extrapolated from a Gaussian smearing of 0.2 eV. Each energy had a search for lower electronic states. rev-vdW-DF2's also tested for a magnet, and the other methods have spin only where it found one. Free molecules and solids were relaxed in rev-vdW-DF2 too, in cells and meshes of their own, and each method has one cutoff for them and the slab. Atoms count as bonded within 1.22 times the sum of their covalent radii plus 0.1 Å, and hollows of different stacking aren't told apart. Wavenumbers are with the slab held still, so by the reduced mass the stretch of a bond to one of its atoms is too low, by up to about half where that atom is much the lighter.", "search": "The learned potential PET-MAD relaxed 112 starts, which were made by docking it at random sites. It then tried 96 changes to the lowest. Another learned potential relaxed 144 more starts. DFT relaxed 5 of the proposed structures.", "known_errors": ["Against 9 binding energies of H, O and small molecules on Ru, Rh and Ir, derived from measurements, the mean absolute error was 0.33 eV (29% of the mean size) in rev-vdW-DF2, 0.49 (43%) in r²SCAN+rVV10, 0.33 (29%) in optB88-vdW and 0.29 (25%) in RPBE. In rev-vdW-DF2, all of them were too strong. RPBE's error is mostly that of NH₃ and two alkanes, which it binds too weakly or not at all. In rev-vdW-DF2, 7 differences between them of over 0.2 eV (0.61 on average) were 25% off, and 100% had the right sign. So rev-vdW-DF2 missed our pass mark (0.2 eV and 25%, with differences under 50% off and 85% right in sign). Trends between faces are barely tested. No measured case had a halogen, a precursor or a large ligand, or was on Mo or a compound.", "A random 75 early fragments were searched again, about three times as hard and from another seed. In rev-vdW-DF2 that found a state over 0.1 eV lower (3% of a mean formation energy) in 6 of them, by at most 0.8 eV. The larger ones among them had had about 50 to 65 starts on PET-MAD, where later ones have 112."], "first_starts_that_became_something_else_on_PET-MAD": {"cyclo[C(CHCH2)CCHCHCH]* + H*": 11, "cyclo[CH(CCHCH2)CHCHCH]*": 1, "cyclo[C(CHCH2)CHCCHCH]* + H*": 1, "cyclo[C(CHCH2)CCCHCH]* + 2 H*": 1}, "formation_energy_eV": {"reaction": "7 CH4(g) → cyclo[C(CHCH2)CHCHCHCH]* + 10.5 H2(g)", "rev-vdW-DF2": 5.8, "r²SCAN+rVV10": 6.57, "optB88-vdW": 5.94, "RPBE": 8.67, "range": "2.87 eV, 43% of their mean size (0.77 eV without RPBE)", "signs": "agree"}, "in_rev-vdW-DF2": {"bonded": "C to 3 Ni; C to 1 Ni (×5)", "bonds_to_the_slab_Å": {"C1–Ni(s)": [2.19, 2.25, 2.28], "C4–Ni(s)": [1.97], "C7–Ni(s)": [2.0], "C9–Ni(s)": [2.13], "C11–Ni(s)": [2.07], "C13–Ni(s)": [1.99]}, "own_bonds_Å": {"C1–C4": 1.45, "C4–C6": 1.45, "C6–C7": 1.46, "C7–C9": 1.46, "C9–C11": 1.44, "C6–C13": 1.46, "C11–C13": 1.47}, "bader_charge_e": -0.52, "bader_charges_e": {"C1": -0.24, "C4": -0.09, "C6": -0.07, "C7": -0.12, "C9": -0.11, "C11": -0.12, "C13": -0.12}, "work_function_eV": {"clean": 5.33, "with_it": 4.05}, "d_band_centre_of_the_bonded_atoms_when_clean_eV": -1.46, "moment_of_the_cell_μB": {"clean": 41.45, "with_it": 39.6}, "largest_move_of_a_slab_atom_Å": 0.18, "wavenumbers_cm-1": "72 85 108 244 267 272 317 352 448 480 570 588 592 667 721 738 753 767 804 848 860 933 960 969 1006 1022 1090 1147 1189 1260 1284 1309 1332 1355 1415 2758 2930 3031 3055 3066 3084 3098", "poses_and_their_eV_above_it_on_the_structures_mesh": [["C to 3 Ni; C to 1 Ni (×5)", 0.0], ["C to 3 Ni; C to 1 Ni (×5)", 0.03], ["C to 1 Ni (×7)", 0.06], ["C to 1 Ni (×7)", 0.11]], "structure_Å": "C1 0.00 0.00 1.77; H2 0.97 0.51 1.99; H3 0.00 -1.02 2.20; C4 -1.20 0.77 2.04; H5 -2.06 0.27 2.49; C6 -1.22 2.22 1.99; C7 -2.42 3.04 2.06; H8 -3.36 2.69 2.49; C9 -1.99 4.44 2.10; H10 -2.62 5.24 2.49; C11 -0.56 4.48 2.08; H12 0.04 5.30 2.48; C13 -0.05 3.10 1.98; H14 0.90 2.81 2.43; Ni(s) 1.28 0.62 0.03; Ni(s) -1.25 0.61 0.08; Ni(s) 0.00 -1.50 0.06; Ni(s) -2.52 2.77 0.07; Ni(s) -1.24 4.94 0.18; Ni(s) 0.06 2.81 0.02"}, "run_times": ["a search for a fragment's poses with the learned potential PET-MAD (78 atoms): 1,142 s on 16 vCPUs (Intel Xeon).", "relaxations with a learned potential, and not DFT (78 atoms): 26 s on one shared H100.", "rev-vdW-DF2 relaxation of a slab, 6 runs (64 to 78 atoms): 78 to 771 s each on 16 vCPUs (AMD EPYC, Intel Xeon).", "rev-vdW-DF2 single point on a slab, with a search for lower electronic states, 4 runs (64 to 78 atoms): 145 to 240 s each on 16 vCPUs (AMD EPYC, Intel Xeon).", "r²SCAN+rVV10 single point on a slab, with a search for lower electronic states, 2 runs (64 to 78 atoms): 445 to 550 s each on 16 vCPUs (AMD EPYC, Intel Xeon).", "optB88-vdW single point on a slab, with a search for lower electronic states, 2 runs (64 to 78 atoms): 158 to 389 s each on 16 vCPUs (AMD EPYC, Intel Xeon).", "RPBE single point on a slab, with a search for lower electronic states, 2 runs (64 to 78 atoms): 133 to 316 s each on 16 vCPUs (AMD EPYC, Intel Xeon).", "rev-vdW-DF2 force constants of an adsorbate by finite differences in the DFT code, 3 runs (78 atoms): 826 to 1,201 s each on 16 vCPUs (Intel Xeon)."]}